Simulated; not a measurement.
{"formula": "Th2CoNi", "space_group": "P2_1/m", "property": "optical response and colour of a metal", "method": {"name": "r²SCAN", "program": "dft", "known_error": "In our tests on 21 metals, its reflectance near 633 nm missed the measured one by 4 percentage points in the median, but by 19 to 28 in copper, TiN and AuAl₂, and in an earlier test by 38 in VN."}, "notes": ["The spectrum is that of independent particles, without local fields or spin–orbit coupling. The free electrons' damping isn't calculated, but taken as 0.1 eV. The transitions between bands are smeared by 0.1 eV, and their lifetimes, which would smooth peaks and dips, are left out.", "A reflectance is a flat surface's at normal incidence, and the colour is that of its mirror reflection in daylight. They and ε are means over polarisations. The film is free-standing and has that mean ε, and the sunlight is AM1.5G. The sphere is far smaller than the wavelength, and a value for a range is a mean over photon energy.", "The lowest plasmon is taken as the first energy at which ε₁ rises through zero with an ε₂ under 2, or under 5 if that zero is sharp. The strongest peak of energy loss can lie far higher. Over 8 eV ε₁ often grazes zero, so the plasmon can be many eV wide, and another zero could have counted. Its energy hasn't been tested against measurement."], "values": {"unscreened_plasma_energy_of_free_electrons_eV": 4.82, "least_unscreened_plasma_energy_over_polarisations_eV": 3.92, "polarisation_of_plasmon_and_onset": "in the direction in which the crystal conducts best", "lowest_plasmon_eV": 13.83, "interband_onset_eV": null, "reflectance_percent": {"450 nm": 58, "550 nm": 61, "633 nm": 61, "650 nm": 62}, "permittivity_at_633_nm": {"ε1": -2.6, "ε2": 29}, "interband_ε2": {"0.5 eV": 42, "0.75 eV": 44, "1 eV": 36, "1.25 eV": 31, "1.5 eV": 35, "2 eV": 29, "3 eV": 18, "5 eV": 9.4}, "plasmonic_quality_−ε1/ε2_at_633_nm": 0.09, "colour_CIELAB": {"L*": 82, "a*": 0, "b*": 2, "C*": 2}, "sunlight_absorbed_by_an_opaque_piece_percent": 37, "daylight_through_a_10_nm_film_percent": 16, "width_of_hyperbolic_range_eV": 0.0, "absorption_of_a_small_sphere_in_water_um2_per_um3": {"400 to 700 nm": 12, "700 to 1350 nm": 4.1}, "mean_interband_ε2_from_800_to_2500_nm": 37}, "structure": {"cell": {"a": 5.875, "b": 4.098, "c": 7.424, "beta": 109.04}, "sites": [["Th", "2e", 0.234, 0.25, 0.43], ["Th", "2e", 0.2345, 0.25, 0.9406], ["Co", "2e", 0.6919, 0.25, 0.7915], ["Ni", "2e", 0.6661, 0.25, 0.2928]], "relaxed_in": "r²SCAN", "starting_structure": "a calculated one from the Open Quantum Materials Database"}, "ground_state": {"method": "r²SCAN", "program": "dft", "energy_above_hull_meV_per_atom": 0, "magnetic_order": "none"}, "notes_on_the_results": {"notes": ["The free electrons' plasma energy is 4.82 eV (5.6 along b, 4.8 at 3° from c and 3.9 nearly perpendicular to the bc plane). The plasmon is given for light polarised in the direction in which the crystal conducts best. With the transitions between bands, the lowest plasmon lies at 13.83 eV, where that polarisation's ε₁ rises through zero and ε₂, with the free electrons' part, is 0.74.", "For light polarised in the direction in which the crystal conducts best, the ε₂ of the transitions between bands is already over 1 at 0.3 eV, the lowest energy that is looked at, so no onset is given. A clear window, in which it stays under 1 just above the plasmon, is looked for only where the plasmon lies under 5 eV.", "At 633 nm, depending on the polarisation, the reflectance runs from 58 to 63%, a contrast of 5 points.", "The absorption of a small sphere of it in water has no strong, clear peak between 0.5 and 5 eV, but rises to 56 μm² per μm³ by 5 eV. The sphere's plasmon needs ε₁ near −3.5 and a small ε₂.", "From 0.96 eV to 1.97 eV, ε₁ is negative for one polarisation and positive for another, and that is the widest of several such stretches. But to count as hyperbolic it has to be larger in size than ε₂ in both, and no such range is 0.05 eV wide. Within that stretch it comes nearest at 1.26 eV, where ε is −6.7 + 32i along b and 7.4 + 36i along c."]}, "run_times": {"this_property": ["r²SCAN single point with independent-particle optics (8 atoms, 336 k-points, 168-point k-mesh for the optics, 178 bands, k·p interpolation between the k-points): 2.8 min on 4 vCPUs (Intel Xeon)."]}}